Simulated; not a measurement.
{"formula": "Ba2PdCu3Sn4", "space_group": "P-4m2", "property": "relaxed structure and formation energy", "method": {"name": "r²SCAN", "program": "dft", "known_error": "On alloys and other crystals with few anions or none in our tests, it missed measured formation enthalpies by 0.05 eV per atom and volumes by 1.5% on average. Its competing phases and elements may have used any of our builds. Put on one zero, their energies agreed within 0.13 meV per atom in nine of ten, but about one magnetic run in fifty ended in another state."}, "notes": ["A learned potential took the relaxation's first steps, and DFT finished it. No distortion of lower symmetry was looked for, except any that an order of spins or orbitals brings, so the crystal may be unstable against one.", "The values with spin–orbit coupling rest on a further run, with no atom moved. All the others leave it out.", "The hull is built from a list of measured and predicted phases of these elements, in the same method. Most of those were relaxed by a learned potential and then loosely by DFT, which in a few left the potential's cell as it was.", "In our tests the cohesive energies of 22 transition metals missed by 0.4 eV per atom on average, and a compound carries its elements' errors in proportion.", "The states at the Fermi level are averaged over about 0.1 eV.", "A label such as Cu1 counts that element's sites, in the structure's order.", "The formation energy is relative to bcc Ba, fcc Pd (ferromagnetic in r²SCAN, unlike the real metal; the moments lower that metal by about 10 meV per Pd atom), fcc Cu and grey Sn.", "Our list of phases has no other structure of this formula, so none was compared.", "r²SCAN puts grey tin, the reference for Sn, about 0.1 eV per atom too far below white tin, the metal (against the real difference in Mehl et al., arXiv:2010.07168). So a metal's formation energy can be about 0.1 eV too high for each Sn atom, as our fit to measured intermetallics also finds, with a wide scatter. That changes its energy above the hull only where elemental Sn is a competing phase."], "values": {"formation_energy_eV_per_atom": -0.443, "energy_above_hull_meV_per_atom": 65, "cohesive_energy_eV_per_atom": 3.73, "band_gap_eV": 0.0, "states_at_fermi_level_per_eV_per_atom": 0.47, "unenhanced_sommerfeld_coefficient_mJ_per_K2_per_mol_of_atoms": 1.1, "density_g_per_cm3": 7.28, "volume_Å3_per_atom": 23.86, "magnetic_order": "none", "formation_energy_with_spin_orbit_eV_per_atom": -0.442, "band_gap_with_spin_orbit_eV": 0.0, "states_at_fermi_level_with_spin_orbit_per_eV_per_atom": 0.47, "dimensions_of_bonding": 3, "is_polar": false, "nearest_neighbours_Å": {"Cu–Sn": 2.67, "Pd–Sn": 2.67, "Ba–Pd": 3.54}, "neighbours": {"Ba": "2 Pd at 3.54 Å, 6 Cu (2 at 3.54 and 4 at 3.59 Å) and 8 Sn (4 at 3.58 and 4 at 3.64 Å) [1 more Sn at 3.93 Å]", "Pd": "4 Sn at 2.67 Å, 4 Cu at 3.32 Å and 4 Ba at 3.54 Å", "Cu1": "4 Sn at 2.67 Å, 4 Pd at 3.32 Å and 4 Ba at 3.54 Å", "Cu2": "5 Sn (4 at 2.73 and 1 at 2.74 Å) and 4 Ba at 3.59 Å", "Sn1 and Sn2": "4 Cu at 2.73 Å, 4 Sn at 3.32 Å and 4 Ba at 3.64 Å [distorted cuboctahedron]", "Sn3": "2 Pd at 2.67 Å, 3 Cu (2 at 2.67 and 1 at 2.74 Å) and 4 Ba at 3.58 Å [1 more Ba at 3.93 Å]"}, "lowest_mixture_of_other_formulas": [{"formula": "BaPdSn2", "space_group": "Cmcm", "share_of_atoms": 0.4, "formation_energy_eV_per_atom": -0.748, "structure_is_by_analogy": true}, {"formula": "BaSn2", "space_group": "P-3m1", "share_of_atoms": 0.3, "formation_energy_eV_per_atom": -0.696, "structure_is_from": "the Materials Project"}, {"formula": "Cu", "share_of_atoms": 0.3}], "energy_above_that_mixture_meV_per_atom": 65}, "structure": {"cell": {"a": 4.688, "c": 10.856}, "sites": [["Ba", "2g", 0, 0.5, 0.244], ["Pd", "1a", 0, 0, 0], ["Cu", "1b", 0.5, 0.5, 0], ["Cu", "2g", 0, 0.5, 0.6293], ["Sn", "1c", 0.5, 0.5, 0.5], ["Sn", "1d", 0, 0, 0.5], ["Sn", "2g", 0, 0.5, 0.8815]], "relaxed_in": "r²SCAN", "before_relaxation": {"source": "a calculated one from the Alexandria database", "space_group": "P-4m2", "cell": {"a": 4.743, "c": 10.899}, "sites": [["Ba", "2g", 0, 0.5, 0.2432], ["Pd", "1a", 0, 0, 0], ["Cu", "1b", 0.5, 0.5, 0], ["Cu", "2g", 0, 0.5, 0.6294], ["Sn", "1c", 0.5, 0.5, 0.5], ["Sn", "1d", 0, 0, 0.5], ["Sn", "2g", 0, 0.5, 0.8808]]}}, "notes_on_the_results": {"notes": ["No lower state came from starting with parallel spins."]}, "run_times": {"relaxation_and_ground_state": ["The learned potential PET-MAD, first guess at the structure, which DFT may not use (10 atoms): 14 s on 4 vCPUs (Intel Xeon).", "r²SCAN single point, 5 runs (10 atoms): from 15 s (128 k-points, light settings) to 27 s (128 k-points, spin-polarised, light settings) on 4 vCPUs (AMD EPYC), summing to 1.8 min.", "r²SCAN relaxation (10 atoms, 192 k-points, 5 steps): 14 s on 16 vCPUs (AMD EPYC).", "r²SCAN single point with band energies (10 atoms, 196 k-points, bands at 111 k-points): 16 s on 16 vCPUs (AMD EPYC).", "r²SCAN single point with density of states (10 atoms, 72 k-points, 576-point k-mesh for the density of states): 28 s on 4 vCPUs (AMD EPYC).", "r²SCAN+SOC single point with density of states (10 atoms, 72 k-points, 576-point k-mesh for the density of states): 32 s on 16 vCPUs (AMD EPYC).", "Together these used 27 vCPU-minutes."]}}